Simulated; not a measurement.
{"formula": "Mn2Sn", "space_group": "P6_3/mmc", "property": "Bader charges", "method": {"name": "r²SCAN, with Bader's analysis of the density", "program": "our DFT code", "known_error": "In our tests on over 100 crystals, our DFT code's and VASP's mean charges of an element differed by 0.01 e in the median, and by about 0.3 e at most, in perchlorates, where our DFT code's match a calculation with all the electrons."}, "notes": ["Sites are numbered by element in the order of the structure's list, and are given only where an element's atoms differ by 0.05 e or more.", "A Bader charge is not an oxidation state: in a salt it's usually smaller, and in an alloy it also counts how the atoms share the space.", "Our own script averages the atoms' charges, and gives any maximum of the density on a bond between two like atoms of a non-metal or metalloid to those atoms.", "Electrons between the atoms, as in an electride, count as an atom's unless the density has a maximum there.", "The values leave out spin–orbit coupling.", "The remaining notes are on the crystal's structure and ground state.", "r²SCAN can give a metal moments that are too large, or that the real one lacks, and can choose the wrong order.", "r²SCAN's large moments on Mn made several metals' volumes over 5% too large in our tests."], "caution": "The crystal's structure or ground state is in some doubt; see the notes after the results.", "values": {"mean_charges_e": {"Mn": 0.37, "Sn": -0.74}, "charges_of_unlike_sites_e": {"Mn1": 0.43, "Mn2": 0.3}, "mean_basin_volumes_Å3": {"Mn": 14.5, "Sn": 24.2}}, "structure": {"cell": {"a": 4.675, "c": 5.625}, "sites": [["Mn", "2a", 0, 0, 0], ["Mn", "2c", "1/3", "2/3", 0.25], ["Sn", "2d", "1/3", "2/3", 0.75]], "relaxed_in": "r²SCAN", "starting_structure": "a calculated one from the Alexandria database"}, "ground_state": {"method": "r²SCAN", "program": "our DFT code", "energy_above_hull_meV_per_atom": 45, "magnetic_order": "antiferromagnetic"}, "notes_on_the_results": {"notes": ["The remaining notes are on the crystal's structure and ground state.", "In its magnetic order, a distortion shifts atoms by up to 0.02 Å, which is averaged out in the structure that is given."]}, "run_times": {"this_property": ["Our DFT code, r²SCAN single point with Bader charges (12 atoms, 420 k-points, spin-polarised): 34 s on 16 vCPUs (Intel Xeon)."]}}